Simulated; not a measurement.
{"formula": "Ti4Cu2O", "space_group": "Fd-3m", "property": "surface energy and work function", "of": {"face": "(1 1 0)", "terminations": ["half a plane of Cu, with 2 Ti at 0.12 Å beneath it as cut", "half a plane of Cu, with Ti3Cu2O at 1.35 Å beneath it as cut"]}, "method": {"name": "r²SCAN on a slab", "program": "dft", "known_error": "In our r²SCAN tests on four faces of Fe and Ni, work functions were 0.25 to 1.0 eV too low, and Fe's mean surface energy matched measurement; other magnets' are untested."}, "notes": ["Those differ slightly, which adds to the error of any difference between the runs, and can by itself fail a check.", "The surface stress is rough: in our test on one face of a metal, it went from 0.8 to 1.9 N/m with the mesh and the thickness.", "The moments are sizes, for each element's outermost atoms, however deep those lie. Each is within a sphere whose radius is about 0.4 of its atom's shortest bond, so a change in that bond at the face changes the value by that alone.", "The cut leaves half of one plane on each side, and a face that ends in a whole plane can have very different values.", "The cut breaks 28.3 Ti–Ti (2.95 to 3.04 Å), 25.1 Ti–Cu (2.47 to 2.98 Å), 6.5 Ti–O (2.12 Å) and 3.3 Cu–Cu (2.70 Å) bonds per nm², for the two new faces together.", "The slab's two sides differ, so its energy and stress are their means, and any pair of numbers is in the order of the terminations.", "The slab is bare and stoichiometric. A learned potential (PET-OMat) chose its cut and starting positions, from which r²SCAN relaxed it, with its middle held. A reconstruction may have been missed, and no other thickness was tried.", "The remaining notes are on the crystal's structure and ground state.", "r²SCAN can give a metal moments that are too large, or that the real one lacks, and can choose the wrong order."], "caution": "Some of these results are doubtful; see the notes after them.", "structure": {"origin_choice": 2, "cell": {"a": 11.39}, "sites": [["Ti", "16c", 0, 0, 0], ["Ti", "48f", 0.4417, 0.125, 0.125], ["Cu", "32e", 0.2089, 0.2089, 0.2089], ["O", "16d", 0.5, 0.5, 0.5]], "relaxed_in": "r²SCAN", "starting_structure": "a measured one from the Crystallography Open Database", "slab": {"atoms": 84, "thickness_A": 12.1, "surface_cell": {"a": 8.05, "b": 11.39, "gamma": 90.0}}}, "values": {"mean_surface_energy_J_per_m2": 2.2, "work_function_eV": [3.68, 3.9], "mean_tensile_surface_stress_averaged_over_directions_N_per_m": 2.0, "outer_atoms_move_out_from_slab_middle_A": [{"Cu": -0.18}, {"Cu": -0.14}], "moment_within_spheres_of_topmost_atoms_μB": [{"Ti": 0.94}, {"Ti": {"least": 0.28, "greatest": 0.87}}], "their_moment_within_spheres_in_the_crystal_μB": [{"Ti": 0.38}, {"Ti": 0.31}]}, "ground_state": {"method": "r²SCAN", "program": "dft", "energy_above_hull_meV_per_atom": 0, "magnetic_order": "ferromagnetic", "kind_of_order_is_decided_in_this_method": false}, "notes_on_the_results": {"notes": ["The slab was started in the crystal's magnetic order, and no other was tried, but the spins of some Ti atoms near a face turned over.", "The final run, on a finer mesh than the relaxation's, leaves forces of up to 0.10 eV/Å, so the moves are rough.", "Another cut of this face gives 2.18 J/m², as the mean of its two sides.", "The remaining notes are on the crystal's structure and ground state.", "The magnetic order is undecided, since the lowest states are too close to rank with confidence."]}, "run_times": {"this_property": ["The learned potential PET-OMat, first guess at the structure, which DFT may not use (28 atoms): 8 s on 4 vCPUs (Intel Xeon).", "The learned potential PET-OMat, screening and relaxations of candidate slabs, 3 runs (at most 96 atoms): from 51 s (1 face) to 1.9 min (4 faces) on 16 vCPUs (AMD EPYC), summing to 3.7 min.", "r²SCAN relaxation in a fixed cell, 2 runs (56 atoms, 25 k-points, spin-polarised, cell with vacuum): 2.7 min (5 steps) and 6.1 min (6 steps) on 16 vCPUs (AMD EPYC).", "r²SCAN single point (56 atoms, 49 k-points, spin-polarised, cell with vacuum): 10 min on 16 vCPUs (AMD EPYC).", "r²SCAN single point (28 atoms, 490 k-points, spin-polarised): 6 s on one H100 GPU.", "r²SCAN single point, 5 runs (spin-polarised): from 3.0 min (28 atoms, 588 k-points) to 7.7 min (56 atoms, 49 k-points, cell with vacuum) on 16 vCPUs (AMD EPYC), summing to 22 min.", "r²SCAN single point (84 atoms, 35 k-points, spin-polarised, cell with vacuum): 11 min on 32 vCPUs (AMD EPYC).", "r²SCAN relaxation in a fixed cell, with its SCF unconverged, 2 runs (spin-polarised, cell with vacuum): 38 min (56 atoms, 25 k-points) and 2.8 h (84 atoms, 20 k-points, 3 steps) on 16 vCPUs (AMD EPYC).", "r²SCAN relaxation in a fixed cell (56 atoms, 25 k-points, spin-polarised, cell with vacuum, 7 steps): 2.9 h on 32 vCPUs (AMD EPYC).", "r²SCAN relaxation in a fixed cell (84 atoms, 20 k-points, spin-polarised, cell with vacuum, 6 steps): 34 min on one H100 GPU.", "r²SCAN relaxation in a fixed cell (84 atoms, 20 k-points, spin-polarised, cell with vacuum, 8 steps): 4.1 h on 16 vCPUs (AMD EPYC).", "Together these used 232 vCPU-hours and 34 min of an H100.", "These runs were for 5 cuts of its faces together."]}}